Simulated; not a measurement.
{"formula": "MgZn4Co6O16", "space_group": "Cm", "property": "refractive index and optical absorption", "method": {"name": "r²SCAN+U by independent particles, moved to HSE06's gap, without excitons, local fields, phonons or spin–orbit coupling", "program": "dft", "known_error": "We have no test on magnets, and in our tests on 54 other crystals with direct gaps over 1.2 eV, it missed the refractive index measured below the gap by 3% on average."}, "notes": ["The onsets share the error of HSE06's gap. In our tests on 44 magnetic insulators of 3d metals, HSE06 missed the measured gap, mostly an edge of absorption, by 0.7 eV on average, and was usually too wide.", "Coordinates of k are in the reciprocal axes of the conventional cell.", "The remaining notes are on the crystal's structure and ground state.", "In our tests on oxides, the gap in r²SCAN with a U missed measured ones by 0.5 eV on average, and was about as often too wide as too narrow.", "r²SCAN+U can choose the wrong magnetic order, or give one to a crystal that really has none."], "caution": "Some of these results are doubtful; see the notes after them.", "structure": {"cell": {"a": 9.798, "b": 5.76, "c": 10.543, "beta": 116.06}, "sites": [["Mg", "2a", -0.0012, 0, -0.0019], ["Zn", "2a", 0.0945, 0, 0.5274], ["Zn", "2a", 0.2844, 0, 0.93], ["Zn", "2a", 0.6009, 0, 0.1381], ["Zn", "2a", 0.7284, 0, 0.4385], ["Co", "2a", 0.1513, 0, 0.269], ["Co", "2a", 0.6965, 0, 0.7445], ["Co", "4b", 0.3924, 0.2464, 0.2531], ["Co", "4b", 0.4495, 0.2436, 0.7417], ["O", "2a", 0.0679, 0, 0.8475], ["O", "2a", 0.3293, 0, 0.6475], ["O", "2a", 0.3592, 0, 0.3548], ["O", "2a", 0.4084, 0, 0.1364], ["O", "2a", 0.5795, 0, 0.8476], ["O", "2a", 0.8177, 0, 0.6419], ["O", "2a", 0.8742, 0, 0.3638], ["O", "2a", 0.9345, 0, 0.1548], ["O", "4b", 0.0655, 0.2693, 0.6465], ["O", "4b", 0.1061, 0.2262, 0.3714], ["O", "4b", 0.1757, 0.2105, 0.142], ["O", "4b", 0.3458, 0.2751, 0.8571]], "relaxed_in": "r²SCAN+U (U = 2.3 eV on Co)", "starting_structure": "a calculated one from the Alexandria database"}, "values": {"refractive_index_at_long_wavelengths": 2.6, "electronic_permittivity": 6.79, "refractive_index_at_589_nm": 3.11, "refractive_index_at_589_nm_by_polarisation": {"nearly perpendicular to the ab plane": 2.8, "at 3° from a": 3.25, "along b": 3.25}, "birefringence_at_long_wavelengths": 0.274, "birefringence_at_589_nm": 0.441, "abbe_number": null, "onset_of_direct_absorption_at_1_per_μm_eV": 1.75, "onset_above_band_gap_eV": 0.29, "onset_of_direct_absorption_at_10_per_μm_eV": 2.39, "direct_absorption_at_589_nm_per_μm": 2.3, "efficiency_of_an_ideal_solar_cell_0.5_μm_thick_by_direct_absorption_percent": 22.4}, "ground_state": {"method": "r²SCAN+U", "program": "dft", "energy_above_hull_meV_per_atom": 132, "magnetic_order": "ferromagnetic", "kind_of_order_is_decided_in_this_method": false}, "notes_on_the_results": {"notes": ["Every transition is moved up by 0.85 eV, which makes the least direct gap 1.55 eV, as in HSE06. The band gap in HSE06 is 1.46 eV, and without a phonon or the flip of a spin nothing is absorbed between the two.", "The transition across r²SCAN+U's least direct gap, at a point near k = (1, 0.35, −0.54), is forbidden or nearly so: its Kane energy 2|p|²/m is under 0.01 eV. The first transition at that point whose mean Kane energy is 1 eV or more lies 2.25 eV higher.", "Some polarisation reaches 1 per μm at 1.72 eV, and at 1.97 eV all of them do, a spread of 0.24 eV. The first polarisation lies along b and the last at 13° from c, 90° apart. In between, the strongest absorption falls back to 1.5 per μm, at 1.80 eV.", "Up to 9 eV, the mean ε₂, smoothed by 0.1 eV, has a peak of 7.5 at 4.8 eV.", "Light of 589 nm lies above the direct gap, so the index there is the real part of a complex one, which we haven't tested and which can change fast with the wavelength. The mean index rises by 0.3445 from 656 to 486 nm, for an Abbe number of 6.1, which doesn't count, since the crystal absorbs at or near those wavelengths.", "Sunlight (AM1.5G) offers 30.4 mA/cm² above the band gap of 1.46 eV, of which a film 500 nm thick on a mirror, with no reflection at its front, absorbs 21.1 by direct transitions. With only the radiative loss of a perfect absorber with that gap, a film's efficiency would be 22.4%. That is as uncertain as the absorption near the edge.", "The shift exceeds the gap that it corrects, so the strength of the absorption near the edge is uncertain. Where that absorption is strong, the index is uncertain too, even at long wavelengths. In a magnet one shift for all transitions is crude, and those within an ion's own shell, which colour many such crystals, are missing.", "The remaining notes are on the crystal's structure and ground state.", "The magnetic order is undecided, since the lowest states are too close to rank with confidence."]}, "run_times": {"this_property": ["HSE06 single point with band energies (27 atoms, 30 k-points, bands at 7 k-points, spin-polarised): 2.7 min on 16 vCPUs (AMD EPYC).", "r²SCAN+U single point with independent-particle optics (27 atoms, 196 k-points, 226 bands, k·p interpolation between the k-points, spin-polarised): 3.2 min on 16 vCPUs (AMD EPYC).", "r²SCAN+U single point with independent-particle optics (27 atoms, 196 k-points, 1 k-point for the optics, 63 empty bands, spin-polarised): 6.9 min on 16 vCPUs (AMD EPYC).", "Together these used 3.4 vCPU-hours."]}}